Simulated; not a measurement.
{"film": "amorphous La₂Hf₂O₇", "guest": "Mo", "charge": "0", "method": "Plane-wave PAW DFT in our DFT code, at Γ, in fixed periodic cells with one added atom of the guest. Many starts were proposed by a learned potential, and r²SCAN found every structure here, with a cutoff of 330 eV, coarse grids and a held total spin. Energies are single points at those structures, with a free spin and the program's search for lower electronic states, in r²SCAN, r²SCAN+rVV10 and PBEsol at 570 eV, and in HSE06 and DD-PBE0 at 510 eV. (The cutoffs are smooth, and the program's warnings quote their upper ends, 10% higher.) Another method may prefer another site, spin or path than r²SCAN's. DD-PBE0 is PBE0 with 1/ε∞ of exact exchange, here 0.24. A full shell with a wide gap was tested for a magnetic state only in r²SCAN. There is no spin–orbit coupling, and no thermal or zero-point term. A cell's highest filled and lowest empty Kohn–Sham levels are given where they lie at the guest, shifted for its images, which can put them outside the gap.", "cells": "The film is modelled by 6 periodic cells, with no surface, which were chosen from 8 for a low energy and a wide gap. First the learned potential PET-MAD-S 1.6 quenched them from the melt at a median rate of about 80 K/ps, with springs to keep hot anions from pairing. r²SCAN, in an earlier build of our DFT code, then aged each by keeping whichever of over 100 local disturbances lowered it, and r²SCAN+rVV10 relaxed it to zero stress. This record uses 2 of them.", "check_against_measurements": "This film and charge haven't been checked. In the method's main check, which it missed, singly charged ions' barriers in SiO₂ and As₂Se₃ were about a quarter too low. Six looser comparisons were from 56% too low to 31% too high, and four disputed or doubtful measurements were missed by factors of 2 to 9.", "known_errors": "Cells' barriers scatter by a median 21% of their mean. A missed chain leaves a barrier too high, and a missed site too low. Searched twice as hard from another seed, 11 barriers under 2.8 eV moved by a mean of 7% (37% at worst). Higher ones are usually too high: 11 moved by a mean of 12% (39% at worst), mostly downwards. The RPA, at r²SCAN's structures, differed from 113 full shells' barriers by a mean of 4%, and VASP's r²SCAN from 14 barriers by 1%. In cells four times as large, 9 barriers at charge +1 moved by a mean of 1.4%, and 3 other saddles weren't found again. Real films have rarer and deeper traps, and other defects, than a few small cells do.", "film_alone": {"atoms_in_a_cell": {"Hf": 20, "La": 20, "O": 70}, "density_g_per_cm3": 7.73, "r²SCAN_permittivity_at_Γ_as_a_median_of_three_cells": {"static": 21.91, "optical": 4.13}, "gap_at_Γ_eV": {"r²SCAN": 4.1, "r²SCAN+rVV10": 4.03, "PBEsol": 3.6, "HSE06": 5.19, "DD-PBE0": 5.84}}, "definitions": "A cell's barrier is the highest top on the lowest chain of hops found that takes the guest from its lowest site to a site at least 10 Å away, and counts from the lowest site. The search, in r²SCAN, pulled the guest from the low sites in many directions, ran elastic bands between some of them, converged the saddles that mattered, and relaxed to both sides of each. The other methods were run only at the first site and r²SCAN's one or two highest tops, so they can miss their own highest. It's that atom's own barrier, with no field and no other defect. The charge is the whole cell's, and the barrier has no correction for its images. The film's strain energy is that of its atoms as they stand, with the guest taken away, over the untouched film. Its lasting change compares the last site with the first, each emptied and relaxed. Two of the film's atoms count as bonded up to 0.33 Å over their covalent radii's sum, unless both are Si, Ge, B or P and they share two or more N, O or C neighbours. A bond is listed as broken or made only if their distance also changes by over 0.5 Å, and a metal's contacts with metals, Si or Ge aren't listed.", "this_charge's_mean_energy_over_the_stablest_at_mid-gap_eV": {"r²SCAN": 3.12, "HSE06": 4.0}, "mean_barrier_eV": {"r²SCAN": 2.77, "r²SCAN+rVV10": 2.77, "PBEsol": 2.68, "HSE06": 2.84, "DD-PBE0": 2.85}, "methods_spread_percent_of_r²SCAN's": 6, "methods_agree_on_the_cells'_order": false, "rates": {"about": "log₁₀ of the rate a second of such a move, from each method's mean barrier, with an assumed prefactor of 10¹³ a second, no field, and the film and the charge unchanged. An error of 0.2 eV is 1.5 powers of ten at 400 °C.", "100 °C": {"r²SCAN": -24.4, "r²SCAN+rVV10": -24.4, "PBEsol": -23.2, "HSE06": -25.4, "DD-PBE0": -25.5, "r²SCAN's_slowest_and_fastest_cells": [-28.0, -20.8]}, "400 °C": {"r²SCAN": -7.7, "r²SCAN+rVV10": -7.7, "PBEsol": -7.1, "HSE06": -8.3, "DD-PBE0": -8.3, "r²SCAN's_slowest_and_fastest_cells": [-9.8, -5.7]}}, "by_cell": {"cell 1": {"search": "7 paths that a learned potential proposed, 180 pulls and 9 bands met 100 sites and 30 converged saddles, in 8,283 force calls, of which the last 3,722 gained little or nothing.", "barrier_eV": {"r²SCAN": 2.5, "r²SCAN+rVV10": 2.5, "PBEsol": 2.79, "HSE06": 2.71, "DD-PBE0": 2.7}, "r²SCAN": {"lowest_site": {"film's_bonds_changed": {"broken": {"La–O": 2}}, "neighbours_Å": "O 2.16, O 2.16, O 2.23, O 2.26, O 2.26, Hf 2.69", "guest's_Bader_charge_e": 0.64, "cell's_moment_μB": 2.0, "guest's_Hirshfeld_moment_μB": 1.24, "highest_filled_level": {"over_the_film's_valence_edge_eV": 2.59, "share_on_the_guest": 0.5}, "lowest_empty_level": {"over_the_film's_valence_edge_eV": 3.82, "share_on_the_guest": 0.43}, "film's_strain_energy_eV": 1.63, "atoms_within_3.6_Å_of_the_guest_xyz": "O 0.67 -1.94 0.68; O -0.82 1.64 -1.15; O -1.87 -0.32 1.17; O 1.76 1.31 0.53; O -1.59 -0.95 -1.30; Hf 2.16 -0.66 1.45; Hf -2.62 0.82 -0.44; La 0.04 2.72 1.49; La -0.06 -0.35 -3.09; Hf -0.95 -0.42 3.03; La -1.69 -2.74 0.28; O 3.26 -0.72 -0.35; Hf 2.94 1.13 -1.26; O 1.12 -0.83 3.24; O -2.54 2.28 1.01"}, "highest_top": {"distance_from_the_lowest_site_Å": 4.5, "film's_bonds_changed_since_then": {"broken": {"La–O": 3}, "made": {"La–O": 4}}, "neighbours_Å": "O 2.27, O 2.28, O 2.31, O 2.40, O 2.61, La 2.70, O 2.78, La 2.81", "guest's_Bader_charge_e": 0.64, "cell's_moment_μB": 2.0, "guest's_Hirshfeld_moment_μB": 1.51, "highest_filled_level": {"over_the_film's_valence_edge_eV": 2.82, "share_on_the_guest": 0.58}, "film's_strain_energy_eV": 2.01, "atoms_within_3.6_Å_of_the_guest_xyz": "O 1.14 1.92 0.40; O -0.28 0.73 2.14; O -0.91 -2.12 -0.21; O -1.17 0.31 -2.08; O -1.38 2.18 -0.36; La 1.16 1.29 -2.06; O 1.79 -1.09 1.83; La -0.49 -1.76 2.13; Hf -1.21 -1.71 -2.22; Hf -0.48 2.75 1.32"}, "hops": [{"top_eV": 2.19, "neighbours_at_the_top_Å": "O 2.09, O 2.17, O 2.28, La 2.47, O 2.71", "next_site_eV": 0.99, "neighbours_there_Å": "O 2.08, O 2.17, O 2.21, O 2.22, La 2.90, La 3.06", "guest_moves_Å": 3.8, "film's_largest_move_Å": 0.8, "lesser_sites_passed": 5}, {"top_eV": 2.5, "neighbours_at_the_top_Å": "O 2.27, O 2.28, O 2.31, O 2.40, O 2.61, La 2.70, O 2.78, La 2.81", "next_site_eV": 0.79, "neighbours_there_Å": "O 1.99, O 2.12, O 2.13, La 2.74", "guest_moves_Å": 3.7, "film's_largest_move_Å": 0.7, "lesser_sites_passed": 3}, {"top_eV": 1.23, "top_is": "the highest point of a pull or a band, as no saddle converged", "neighbours_at_the_top_Å": "O 2.01, O 2.09, O 2.55, O 2.63, La 2.86, La 2.92", "next_site_eV": 0.65, "neighbours_there_Å": "O 2.13, O 2.23, O 2.27, O 2.30, La 3.02", "guest_moves_Å": 1.2, "film's_largest_move_Å": 0.6, "lesser_sites_passed": 1}, {"top_eV": 2.38, "neighbours_at_the_top_Å": "O 2.01, O 2.10, O 2.26, O 2.38, O 2.50, La 2.80, La 2.85, La 2.86", "next_site_eV": 1.12, "neighbours_there_Å": "O 2.04, O 2.09, O 2.23, O 2.25, La 2.74, La 2.87", "guest_moves_Å": 2.6, "film's_largest_move_Å": 1.3, "lesser_sites_passed": 3}, {"top_eV": 2.27, "neighbours_at_the_top_Å": "O 1.93, O 2.05, O 2.25, O 2.72, La 2.77", "next_site_eV": 0.4, "neighbours_there_Å": "O 2.13, O 2.20, O 2.24, O 2.25, O 2.29, La 2.89, La 2.94", "guest_moves_Å": 2.1, "film's_largest_move_Å": 1.2, "lesser_sites_passed": 1}, {"top_eV": 1.68, "neighbours_at_the_top_Å": "O 2.16, O 2.20, O 2.27, O 2.40, Hf 2.68, O 2.76, La 2.78, La 2.97", "next_site_eV": 1.51, "neighbours_there_Å": "O 2.15, O 2.22, O 2.26, O 2.28, O 2.63, Hf 2.67, La 2.84", "guest_moves_Å": 1.1, "film's_largest_move_Å": 0.8}], "film's_bonds_changed_at_the_end": {"broken": {"La–O": 2}, "made": {"La–O": 3}}, "lasting_change_in_the_film_eV": 0.0}}, "cell 2": {"search": "4 paths that a learned potential proposed, 256 pulls and 15 bands met 182 sites and 27 converged saddles, in 13,101 force calls, of which the last 5,515 gained little or nothing.", "barrier_eV": {"r²SCAN": 3.04, "r²SCAN+rVV10": 3.03, "PBEsol": 2.57, "HSE06": 2.98, "DD-PBE0": 2.99}, "r²SCAN": {"lowest_site": {"film's_bonds_changed": {"broken": {"Hf–O": 2, "La–O": 18}, "made": {"Hf–O": 1, "La–O": 19}}, "neighbours_Å": "O 2.04, O 2.12, O 2.16, O 2.52, Hf 2.77, La 3.36", "guest's_Bader_charge_e": 0.61, "cell's_moment_μB": 2.0, "guest's_Hirshfeld_moment_μB": 1.6, "highest_filled_level": {"over_the_film's_valence_edge_eV": 2.99, "share_on_the_guest": 0.64}, "film's_strain_energy_eV": 2.5, "atoms_within_3.6_Å_of_the_guest_xyz": "O -1.71 -1.05 0.38; O 0.88 0.31 1.90; O 1.41 1.27 -1.03; O -0.97 0.03 -2.32; Hf -0.61 2.04 -1.76; Hf 2.54 -0.30 -1.73; O 2.99 -1.05 0.09; La -0.70 -2.43 -2.08; O -2.33 2.26 -0.45; La -0.85 2.93 1.40; Hf 1.15 -1.42 2.95; Hf -2.54 -0.94 2.27; O 1.76 -2.35 -2.01; La -3.43 0.04 -1.08"}, "highest_top": {"distance_from_the_lowest_site_Å": 7.2, "film's_bonds_changed_since_then": {"broken": {"La–O": 21}, "made": {"Hf–O": 3, "La–O": 16}}, "neighbours_Å": "O 2.10, O 2.18, O 2.21, O 2.39, La 2.40, Hf 2.78, La 2.88", "guest's_Bader_charge_e": 0.64, "cell's_moment_μB": 2.0, "guest's_Hirshfeld_moment_μB": 1.19, "highest_filled_level": {"over_the_film's_valence_edge_eV": 1.99, "share_on_the_guest": 0.44}, "lowest_empty_level": {"over_the_film's_valence_edge_eV": 3.09, "share_on_the_guest": 0.51}, "film's_strain_energy_eV": 2.54, "atoms_within_3.6_Å_of_the_guest_xyz": "O 0.83 -1.67 0.96; O -1.62 1.44 -0.26; O 1.20 1.67 0.80; O 2.20 -0.55 -0.76; La -0.89 -0.14 -2.22; Hf 2.39 -0.05 1.41; La -0.84 1.53 2.30; Hf 1.49 -2.53 -0.84; O 0.80 -0.18 3.07; O 0.30 2.54 -1.92; Hf -0.25 -1.99 2.74; O 0.16 -2.44 -2.44"}, "hops": [{"top_eV": 1.47, "top_is": "the highest point of a pull or a band, as no saddle converged", "neighbours_at_the_top_Å": "O 2.13, O 2.14, O 2.18, O 2.22, Hf 2.56, O 2.64", "next_site_eV": 0.53, "neighbours_there_Å": "O 2.00, O 2.05, O 2.12, O 2.21, La 2.94", "guest_moves_Å": 3.4, "film's_largest_move_Å": 2.2, "lesser_sites_passed": 3}, {"top_eV": 2.64, "neighbours_at_the_top_Å": "O 1.93, O 2.04, O 2.25, O 2.32, La 3.01", "next_site_eV": 1.25, "neighbours_there_Å": "O 2.02, O 2.17, O 2.19, O 2.26, Hf 2.65, La 2.89, La 2.98", "guest_moves_Å": 1.6, "film's_largest_move_Å": 1.9}, {"top_eV": 2.07, "neighbours_at_the_top_Å": "O 2.02, O 2.08, O 2.13, La 2.85, La 3.06, La 3.06", "next_site_eV": 1.65, "neighbours_there_Å": "O 2.03, O 2.16, O 2.18, O 2.25, La 2.86, La 2.86", "guest_moves_Å": 1.1, "film's_largest_move_Å": 0.9, "lesser_sites_passed": 1}, {"top_eV": 2.11, "neighbours_at_the_top_Å": "O 2.11, O 2.19, O 2.21, O 2.76, La 2.87, La 2.94", "next_site_eV": 1.23, "neighbours_there_Å": "O 2.11, O 2.12, O 2.19, La 2.37, O 2.47, La 3.38", "guest_moves_Å": 1.4, "film's_largest_move_Å": 1.0, "lesser_sites_passed": 2}, {"top_eV": 3.04, "neighbours_at_the_top_Å": "O 2.10, O 2.18, O 2.21, O 2.39, La 2.40, Hf 2.78, La 2.88", "next_site_eV": 0.86, "neighbours_there_Å": "O 2.06, O 2.13, O 2.34, La 2.96", "guest_moves_Å": 4.3, "film's_largest_move_Å": 1.5, "lesser_sites_passed": 3}, {"top_eV": 1.89, "neighbours_at_the_top_Å": "O 2.12, O 2.13, O 2.31, O 2.72, La 2.84, La 2.85", "next_site_eV": 0.72, "neighbours_there_Å": "O 2.14, O 2.15, O 2.16, O 2.45, La 2.79, La 2.89", "guest_moves_Å": 3.2, "film's_largest_move_Å": 0.5, "lesser_sites_passed": 3}], "film's_bonds_changed_at_the_end": {"broken": {"Hf–O": 2, "La–O": 18}, "made": {"Hf–O": 3, "La–O": 16}}, "lasting_change_in_the_film_eV": -0.65}}}, "run_times": ["further relaxations at one charge, in r²SCAN at the searches' cutoff, in our DFT code, 2 runs (111 atoms): 254 to 263 s each on one H100.", "a stretch of the search for hops, in r²SCAN at the searches' cutoff, in our DFT code, 4 runs (111 atoms): 1,443 to 3,095 s each on one H100.", "searches for saddles and their ends with a learned potential, and not DFT, 4 runs (111 atoms): 353 to 480 s each on one shared H100.", "saddles from proposed paths, in r²SCAN at the searches' cutoff, in our DFT code, 2 runs (111 atoms): 313 to 530 s each on one H100.", "single points in r²SCAN, with the search for lower states, in our DFT code, 7 runs (110 to 111 atoms): 265 to 2,001 s each on 8 vCPUs (AMD EPYC 9755).", "single points in r²SCAN, then r²SCAN+rVV10, then PBEsol, with the search for lower states, in our DFT code, 5 runs (111 atoms): 497 to 713 s each on 8 vCPUs (AMD EPYC 9755).", "single points in HSE06, then DD-PBE0, with the search for lower states, in our DFT code, 5 runs (111 atoms): 47 to 77 s each on one H100.", "relaxations of the film with the guest taken out, in r²SCAN at the searches' cutoff, in our DFT code, 2 runs (110 atoms): 482 to 515 s each on 4 vCPUs (AMD EPYC 9755).", "bands that could complete a lower chain, in r²SCAN at the searches' cutoff, in our DFT code (111 atoms): 161 s on one H100."]}